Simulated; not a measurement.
{"formula": "FeAl2Se3S", "space_group": "P1", "property": "refractive index and optical absorption", "method": {"name": "r²SCAN by independent particles, moved to HSE06's gap, without excitons, local fields, phonons or spin–orbit coupling", "program": "dft", "known_error": "We have no test on magnets, and in our tests on 54 other crystals with direct gaps over 1.2 eV, it missed the refractive index measured below the gap by 3% on average."}, "notes": ["HSE06 can open a false gap in a magnetic chalcogenide, pnictide or intermetallic compound of V, Cr, Fe, Co or Ni that is really a metal, or make a real gap far too wide: in one of our tests three times the measured one.", "The onsets share the error of HSE06's gap. In our tests on 44 magnetic insulators of 3d metals, HSE06 missed the measured gap, mostly an edge of absorption, by 0.7 eV on average, and was usually too wide.", "The remaining notes are on the crystal's structure and ground state.", "r²SCAN can choose the wrong magnetic order, or give one to a crystal that really has none."], "caution": "Some of these results are doubtful; see the notes after them.", "structure": {"cell": {"a": 5.559, "b": 5.622, "c": 6.581, "alpha": 115.2, "beta": 114.11, "gamma": 90.72}, "sites": [["Fe", "1a", 0, 0, 0], ["Al", "1a", 0.5156, 0.5148, 0.0051], ["Al", "1a", 0.7574, 0.269, 0.5118], ["Se", "1a", 0.1368, 0.1341, 0.7443], ["Se", "1a", 0.3894, 0.882, 0.2686], ["Se", "1a", 0.8932, 0.4051, 0.2689], ["S", "1a", 0.6382, 0.6209, 0.7582]], "relaxed_in": "r²SCAN", "starting_structure": "a calculated one from the Open Quantum Materials Database"}, "values": {"refractive_index_at_long_wavelengths": 2.17, "electronic_permittivity": 4.71, "refractive_index_at_589_nm": 2.24, "refractive_index_at_589_nm_by_polarisation": {"at 36° from c": 2.23, "at 58° from c": 2.24, "at 31° from a": 2.25}, "birefringence_at_long_wavelengths": 0.014, "birefringence_at_589_nm": 0.013, "abbe_number": 22, "onset_of_direct_absorption_at_1_per_μm_eV": 3.1, "onset_above_band_gap_eV": 0.19, "onset_of_direct_absorption_at_10_per_μm_eV": 4.58, "direct_absorption_at_589_nm_per_μm": 0, "efficiency_of_an_ideal_solar_cell_0.5_μm_thick_by_direct_absorption_percent": 2.5}, "ground_state": {"method": "r²SCAN", "program": "dft", "energy_above_hull_meV_per_atom": 18, "magnetic_order": "antiferromagnetic"}, "notes_on_the_results": {"notes": ["Every transition is moved up by 2.18 eV, which makes the least direct gap 3.09 eV, as in HSE06. The band gap in HSE06 is 2.91 eV, and without phonons nothing is absorbed between the two.", "The transition across r²SCAN's least direct gap is forbidden or nearly so: its Kane energy 2|p|²/m is under 0.01 eV. No transition at that point up to 3.0 eV higher has a mean Kane energy of 1 eV.", "The polarisations' onsets lie close together: their spread, from where one reaches 1 per μm to where all do, is 0.05 eV.", "Up to 10 eV, the mean ε₂, smoothed by 0.1 eV, has peaks of 0.54 at 3.4 eV and 9.4 at 8.8 eV.", "Sunlight (AM1.5G) offers 2.4 mA/cm² above the band gap of 2.91 eV, of which a film 500 nm thick on a mirror, with no reflection at its front, absorbs 1.1 by direct transitions. With only the radiative loss of a perfect absorber with that gap, a film's efficiency would be 2.5%. That is as uncertain as the absorption near the edge.", "The shift exceeds the gap that it corrects, so the strength of the absorption near the edge is uncertain. Where that absorption is strong, the index is uncertain too, even at long wavelengths. In a magnet one shift for all transitions is crude, and those within an ion's own shell, which colour many such crystals, are missing.", "The remaining notes are on the crystal's structure and ground state.", "Without a U, the gap in r²SCAN of a compound with moments on an open d shell can be several times too narrow."]}, "run_times": {"this_property": ["HSE06 single point with band energies (14 atoms, 24 k-points, bands at 6 k-points, spin-polarised): 67 s on 16 vCPUs (AMD EPYC).", "r²SCAN single point with independent-particle optics (14 atoms, 144 k-points, 72-point k-mesh for the optics, 148 bands, k·p interpolation between the k-points, spin-polarised): 91 s on 16 vCPUs (AMD EPYC).", "r²SCAN single point with independent-particle optics (14 atoms, 144 k-points, 1 k-point for the optics, 31 empty bands, spin-polarised): 2.8 min on 16 vCPUs (AMD EPYC).", "Together these used 87 vCPU-minutes."]}}